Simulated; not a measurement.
{"defect": "a dangling bond on Si, backed by three Si", "passivant": "P in place of the Si", "place": "0.6 Å into the Si from interface 2, the lower (001) face of Si under Al₂O₃", "stack": "Al₂O₃ on Si(001)", "series": ["one dangling bond's passivants (at H126, a dangling bond on Si, backed by three Si) in a stack of Al₂O₃ on Si(001), by the passivant", "P in place of the Si on the dangling bonds in a stack of Al₂O₃ on Si(001)"], "model": "The clean cell has 255 atoms and is 10.9 × 10.9 Å in the plane. It repeats 17 Å of Si and 15 Å of amorphous Al₂O₃, with no vacuum. The cell is a periodic stack of 17 Å of Si(001), at its own r²SCAN lattice in the plane, and 15 Å of amorphous Al₂O₃, of about 3.2 g/cm³. The channel's two faces have 24 Si–O and 4 Si–H bonds, and 2 Si–Si between their own atoms. The film has just enough oxygen to close every shell. The learned potentials NEP89 and PET-MAD melted the film and cooled it over about 110 ps, with restraints that kept the faces' chosen bonds, the layers and a small dipole, and kept it from crystallising. It was chosen from several such quenches for a clean gap and a weak field in the channel, in r²SCAN. r²SCAN made and undid 12 defects in it, to let it settle, and relaxed its atoms and its period. A real interface has many local structures, and this is only one model. The disorder of so small a cell leaves a built-in field of about 0.7 V/nm in the film, in HSE06, which shifts its levels with depth.", "method": "Plane-wave PAW DFT in our DFT code, with waves that fade out about a cutoff of 510 eV and end at 561, the one k-point (¼, ¼, ¼) and 0.01 eV of Gaussian smearing. The meta-GGA r²SCAN and the screened hybrid HSE06 each relaxed all the atoms, at a fixed lattice. The learned potential PET-MAD, which knows no charge, relaxed 11 starts of the bare defect and 14 with the passivant, and proposed their forms. Rough neutral single points, and then the relaxed states' orbitals, suggested which charges could be stable with the Fermi level between about -1.6 and 2.0 eV on HSE06's scale below. No charge past ±4 was tried, nor past ±2 in a cell that differs from the clean one only by an O atom or an added H. r²SCAN relaxed the likeliest forms, and any that were built by rule, with the charge +1, 0 or −1 when bare and 0, −1 or −2 with the passivant. HSE06 relaxed the lowest of them, and further starts. Each charge's lowest state was then solved again with a free spin and a search for lower electronic states. A charge counts only if it stays at the defect, and its periodic images are removed by this study's own solution of Komsa and Pasquarello's model for layered dielectrics. The single points are only of the charges that HSE06 holds. So small a cell can't show a shallow level. A layer's band edges are calculated apart, in the same functional on a k-mesh, and lined up by the potential at its inner atoms. They are the bulk material's, and lack a thin layer's confinement, though a monolayer's are those of the lone sheet. A crystal's have r²SCAN's shift from spin–orbit coupling, which nothing else has, and a glass's lie in the tails of its bands. No energy has vibrations or temperature.", "known_errors": "Against 10 measured activation energies of H₂'s reaction with dangling bonds and of the H's loss, with zero-point terms, HSE06 was 0.35 eV off on average (16% of their size). That missed our marks, but beat predicting no change between like cases. The others' mean misses were: HISS 0.36 eV (17%), r²SCAN 0.39 eV (18%). At the Si and Ge of a channel, its barriers counted from H₂ in the gas were on average 0.33 eV too low (21%), and its energies to free an H atom 0.48 eV too high (18%). Some of the measured barriers count from H₂ dissolved in the oxide, which could move that first error by 0.1 eV (6%) either way. Those are all in Si, SiGe, SiC or SiO₂, and no other material's, passivant's or step's energy was checked. r²SCAN's anharmonic X–H stretches were on average 2.6% from 12 measured ones, some of them on free surfaces. That failed our check, as it did no better between like cases than predicting no change. Against 10 measured levels of dangling bonds at Si and SiC under SiO₂, HSE06 was 0.58 eV off on average (28% of the gap). That failed our check, as it did no better between like cases than predicting no change. On Si its +1/0 levels were on average 0.31 eV too low (28%), and its 0/−1 levels 0.13 eV too high (12%). On SiC those of a C adatom over a second-layer C, which may not be the measured centre, were 2.01 eV too high (62%). Against 46 measured levels of main-group defects in bulk crystals, placed in the middle of such stacks' channels, HSE06 gave a value for 43, and was 0.13 eV off on average (7% of the gap). That missed our marks, but beat predicting no change between like cases. Against 24 measured levels of transition metals placed likewise, HSE06 was 0.18 eV off on average (13% of the gap). That passed our check. Against 9 measured levels in insulators, which are less surely assigned, HSE06 gave a value for 7, and was 0.54 eV off on average (8% of the insulator's calculated gap), mostly too low. That missed our marks, but beat predicting no change between like cases. Against 36 measured valence offsets at insulators, HSE06 was 0.73 eV off on average (36% of their size), mostly too low. That missed our marks, but beat predicting no change between like cases. HSE06's isotropic hyperfine couplings were a median of 22% from 9 measured ones. That missed our marks, but beat predicting no change between like cases. This stack's HSE06 barrier for holes from Si into amorphous Al₂O₃, as a mean over its interfaces, is 0.44 eV (14%) under the median of 4 laboratories' measurements, which span 0.8 eV. This stack's HSE06 barrier for electrons from the valence edge of Si into amorphous Al₂O₃, as a mean over its interfaces, is 0.74 eV (22%) under the median of 2 laboratories' measurements. A 4×4 k-mesh moved r²SCAN's formation energies of seven defects by up to 0.03 eV (about 1%) in a stack on Si that is 12 Å wide, and a Si vacancy's by 0.18 eV (about 5%) in one of 11 Å. The search for forms had one round unless the method says two, and it can miss a lower one, above all in a glass. After one round, a harder search put some charge over 0.1 eV lower in r²SCAN in 18 of 70 random defects, by 0.55 eV on average (19% of those formation energies) and up to 1.3. After two, a third round did so in 8 of 50 others, by 0.47 eV on average (23% of those formation energies) and up to 1.0. A state with fewer than two unpaired electrons had our DFT code's light search for lower electronic states, and its standard one lowered none of 180 such states. In 139 defects, VASP's r²SCAN levels on the same structures differed by 0.02 eV on average (0.8% of the first layer's HSE06 gap). In 73 cases drawn at random, a wider search from another seed found a passivated form over 0.1 eV lower in r²SCAN for 21, by up to 3.44 eV (74% of its binding energy). In 69 cases, VASP's r²SCAN binding energy on the same structures differed by 0.03 eV on average (0.5%).", "notes": ["With the passivant: Other charges were tried only in r²SCAN, which gave none that HSE06 took up. This cell can't show a shallow level."], "conventions": "Edges, levels and orbitals count from each functional's own valence edge of Si, where that layer comes nearest to the bare defect. A built-in field makes that edge vary with depth, which moves any energy that changes the charge. A binding energy is what it takes to remove the passivant, and a reaction energy is negative where passivation gives energy off. A solid element has its r²SCAN structure, a dense k-mesh, and no spin unless it's Cr, Mn, Fe, Co or Ni. An energy at an edge or at mid-gap has the Fermi level there in Si, and each defect in its lowest held charge. Atoms keep their numbers in the clean stack, added ones follow those, and z runs across the layers. Each near atom is at its periodic image nearest the defect, so a bond may cross the cell's edge. An IAO charge is an atom's charge in our DFT code's intrinsic atomic orbitals.", "band_edges_eV": {"HSE06": {"Si": {"valence": 0.0, "conduction": 1.13}, "amorphous Al₂O₃": {"valence": -3.43, "conduction": 2.01}}, "HISS": {"Si": {"valence": 0.0, "conduction": 1.41}, "amorphous Al₂O₃": {"valence": -3.88, "conduction": 2.63}}, "TASK": {"Si": {"valence": 0.0, "conduction": 1.0}, "amorphous Al₂O₃": {"valence": -3.11, "conduction": 3.01}}, "r²SCAN": {"Si": {"valence": 0.0, "conduction": 0.76}, "amorphous Al₂O₃": {"valence": -2.83, "conduction": 1.54}}, "G₀W₀ from HSE06, in the bulk crystal, on HSE06's scale, with no like correction to the defect's levels": {"known_error": "G₀W₀'s edges aren't shown to be better than the hybrids'. It has no vertex terms or vibrations, its gap of Si is 1.41 eV, or 26% over the 1.12 measured at room temperature, and a start from r²SCAN made seven crystals' gaps 6 to 15% narrower.", "Si": {"valence": -0.55, "conduction": 0.86}}}, "reaction_energy_at_mid-gap_eV": {"exchanging atoms with black P and Si": {"HSE06": -1.49, "HISS": -1.51, "r²SCAN": -1.44}}, "effect on the gap of Si": {"bare, it has a deep level in the gap; with the passivant, it is neutral across the gap": ["HSE06", "HISS", "r²SCAN"]}, "lowest_held_charges_as_the_Fermi_level_rises_through_that_gap": {"bare": {"HSE06": ["+1", "0", "−1"], "HISS": ["+1", "0", "−1"], "TASK": ["0", "−1"], "r²SCAN": ["0", "−1"]}, "passivated": {"HSE06": ["0"], "HISS": ["0"], "r²SCAN": ["0"]}}, "charge_transition_levels_eV": {"bare": {"+1/0": {"HSE06": 0.02, "HISS": 0.13, "TASK": -0.4, "r²SCAN": -0.25}, "0/−1": {"HSE06": 0.76, "HISS": 1.11, "TASK": 0.39, "r²SCAN": 0.5}}, "passivated": "No deep level was found."}, "agreement_of_the_functionals": {"all_give_the_reaction_with_the_elements_one_sign": true, "all_give_one_effect_on_the_gap": true}, "bare_at_mid-gap_in_HSE06": [{"charge": "0", "net_spin_moment_mu_B": 1, "atoms": [{"atom": "Si8", "bonds_angstrom": {"Si16": 2.33, "Si15": 2.331, "Si5": 2.393}, "bond_angles_degrees": [107.6, 109.2, 111.8], "iao_charge": -0.06, "iao_charge_in_the_clean_stack": 0.07}], "largest_move_of_a_host_atom_angstrom": {"within 5 Å": 0.07, "beyond": 0.01}, "hirshfeld_spins": {"Si8": 0.58}, "hyperfine_couplings_MHz": [{"atom": "Si8", "isotope": "Si-29", "isotropic": -276.8, "principal_values": [-412.9, -209.4, -208.2]}, {"atom": "Si23", "isotope": "Si-29", "isotropic": -39.3, "principal_values": [-46.4, -36.4, -35.0]}, {"atom": "Si22", "isotope": "Si-29", "isotropic": -29.9, "principal_values": [-35.8, -27.5, -26.3]}, {"atom": "Si5", "isotope": "Si-29", "isotropic": -10.9, "principal_values": [-19.5, -7.1, -6.2]}], "localised_orbitals": [{"eV": -0.3, "spin": "up", "filling": 1.0, "share_on_the_near_atoms": 0.58, "largest_shares": {"Si8": 0.27, "Si15": 0.05, "Si23": 0.04, "Si16": 0.04}}, {"eV": 1.17, "spin": "down", "filling": 0.0, "share_on_the_near_atoms": 0.7, "largest_shares": {"Si8": 0.39}}], "included_correction_for_periodic_images_eV": 0.0}], "passivated_in_HSE06": [{"charge": "0", "net_spin_moment_mu_B": 0, "atoms": [{"atom": "P256", "bonds_angstrom": {"Si16": 2.286, "Si15": 2.299, "Si5": 2.354}, "bond_angles_degrees": [101.4, 103.4, 106.2], "iao_charge": -0.28}], "new_bonds_angstrom": {"Si5–P256": 2.35, "Si15–P256": 2.3, "Si16–P256": 2.29}, "largest_move_of_a_host_atom_angstrom": {"within 5 Å": 0.11, "beyond": 0.05}, "included_correction_for_periodic_images_eV": 0.0, "near_atoms_angstrom": {"P256": [0.0, 0.0, 0.0], "Si16": [1.61, 0.95, 1.31], "Si15": [-0.97, -1.65, 1.27], "Si5": [-1.71, 1.62, -0.03], "O123": [-2.05, 1.79, -1.6], "Si23": [-2.25, -0.46, 2.84], "Si22": [0.42, 2.31, 2.81], "Si13": [-0.89, 3.48, 1.27], "Si7": [-2.65, -2.77, -0.05], "Si12": [-3.46, 0.92, 1.44], "Si1": [2.88, 2.58, 0.1], "Si24": [0.42, -3.11, 2.57], "Si19": [3.1, -0.42, 2.58], "O118": [-3.76, -1.64, -0.46], "O121": [2.48, -3.05, -1.32], "O117": [1.96, 3.83, -0.6], "Si31": [-0.91, 0.92, 4.16]}}], "charges_tried_and_not_held_with_the_passivant": {"r²SCAN": {"−1": "an electron lay in the stack's own empty states, wholly or in part", "−2": "an electron lay in the stack's own empty states, wholly or in part"}}, "run_times": ["r²SCAN relaxation in our DFT code, 9 runs (254 to 255 atoms): 63 to 378 s each on 16 vCPUs (AMD EPYC, Intel Xeon).", "search of the defect's forms with the learned potential PET-MAD, 2 runs (254 atoms): 152 to 336 s each on 16 vCPUs (AMD EPYC, Intel Xeon).", "r²SCAN single point with a search for lower states in our DFT code, 4 runs (254 to 255 atoms): 94 to 276 s each on 16 vCPUs (AMD EPYC).", "r²SCAN rough single points on the proposed forms in our DFT code, 3 runs (254 atoms): 19 to 253 s each on 16 vCPUs (AMD EPYC, Intel Xeon).", "HSE06 relaxation in our DFT code (255 atoms): 289 s on 16 vCPUs (AMD EPYC).", "HSE06 single point with a search for lower states in our DFT code (255 atoms): 433 s on 32 vCPUs (AMD EPYC).", "HSE06 relaxation in our DFT code, 3 runs (254 atoms): 16 to 19 s each on one H200.", "HSE06 single point with a search for lower states in our DFT code, 3 runs (254 atoms): 31 to 41 s each on one H200.", "HISS single point with a search for lower states in our DFT code, 3 runs (254 atoms): 46 to 63 s each on one H200.", "HISS single point with a search for lower states in our DFT code (255 atoms): 512 s on 32 vCPUs (AMD EPYC).", "TASK single point with a search for lower states in our DFT code, 4 runs (254 to 255 atoms): 87 to 277 s each on 16 vCPUs (AMD EPYC, Intel Xeon).", "r²SCAN relaxation in our DFT code, 5 runs (254 atoms): 10 to 17 s each on one H100.", "r²SCAN single point with a search for lower states in our DFT code (254 atoms): 13 s on one H100.", "HSE06 relaxation in our DFT code (254 atoms): 15 s on one H100.", "HSE06 single point with a search for lower states in our DFT code (254 atoms): 32 s on one H100.", "HISS single point with a search for lower states in our DFT code (254 atoms): 49 s on one H100."]}